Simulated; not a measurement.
{"film": "amorphous In–W oxide (In:W = 5:1)", "atoms_in_a_cell": {"In": 50, "W": 10, "O": 105}, "method": "Plane-wave PAW calculations in our DFT code, on periodic amorphous cells of 52 to 72 metal atoms, which a learned potential quenched and r²SCAN relaxed. The other methods are single points there, and the nuclei are at rest. DD-PBE0 has 1/ε∞ of exact exchange, and HISS is a double range-separated hybrid. DD-RSH-CAM has Thomas and Fermi's range here, counting any filled outer d shells, which isn't fitted to ε(q) as the published method's is. In the gaps that share is 0.258 and that range 1.25 Å⁻¹, while for ε∞ DD-PBE0's share is 1.11 over r²SCAN's ε∞ of the cell. The structures are from the one k-point (¼, ¼, ¼), and the levels and masses from a 2×2×2 mesh that includes Γ. Permittivities are by perturbation theory, with the field on a shifted 2×2×2 mesh in r²SCAN, and at that one k-point in DD-PBE0, which lowered a hybrid's ε∞ by 1% in a cell of InGaZnO₄. The middle of the smooth cutoff is at 540 eV, or 510 in the hybrids and 570 in TASK, and the ageing's trials were at 330.", "film's_making": "The film is modelled by 6 cubic and periodic cells of 165 atoms, with no surface and no hydrogen of their own. They're fully oxidised (In at +3, W at +6), so no cation dopes them, and they have no carriers. A learned potential cooled each from a melt, at 30 K/ps from 1,900 to 700 K, at no pressure. Its cations began mixed at random, and cells so small can't show whether they would separate. r²SCAN relaxed the cells to zero pressure, though a cube keeps a shear stress, mostly of 1 to 2 GPa, and aged them: it put a vacancy (neutral, and +2) or a proton at each O, or a hydride beside each metal atom, relaxed, undid that and relaxed again, and kept forms that were over 0.04 eV lower with no O–O or metal–metal bond. A wider search can still find lower ones. A sputtered or ALD film isn't made so, and its structure may differ.", "definitions": "The gap is from the highest filled level to the lowest empty one. The former is a localised tail state, so it isn't a Tauc gap. An edge's zero is the electrostatic potential within 0.5 Å of the O nuclei, less the free atom's, as a mean. It depends on the PAW datasets, so only changes between films in one method mean anything. Those aren't band offsets, since the zero moves with O's neighbours, as a core level does. The mass is the mean of three at the conduction band's minimum, with no carriers. The ions' part is harmonic and at fixed strain, and one soft mode can raise it greatly, so a film's is its cells' median. A metal atom is bonded to each O within 2.65 Å for In and 2.55 Å for W. The number of atoms that a state is spread over is the inverse of the sum of their shares' squares. Bragg strength is the mean of the three largest |⟨exp(ik·r)⟩|², and crystal-like atoms are counted by Steinhardt's q₆, each for the more ordered of the cations and the anions. A cell that passed 0.35 or 25% was dropped.", "known_errors": "The following tests are of the same methods in amorphous In–Ga–Zn oxides, and not in this film. In one cell of InGaZnO₄, Γ alone gave gaps within 0.05 eV (1.1%) of this mesh's in r²SCAN, TASK, HSE06, PBE0, DD-RSH-CAM and G₀W₀, and finer meshes raised r²SCAN's ε∞ by 0.4%. G₀W₀'s gap there, at Γ, was 21% wider from HSE06 than from r²SCAN. Before any ageing, eight cells of InGaZnO₄ that were three times as large had mean gaps at Γ 11 ± 4% narrower in r²SCAN and 7 ± 2% in HSE06 than eight of 168 atoms (with standard errors). So the gap isn't converged in size, probably since a larger cell holds a deeper tail state. In r²SCAN those cells were 1.3 ± 0.8% denser, and their mean bonds 0.1 to 0.2% longer. For ten cells drawn at random across the films, r²SCAN in VASP (at 600 eV, with its own PAW datasets) gave gaps at Γ 1.2 to 2.7% narrower than our DFT code's, and pressures of 0.8 to 1.1 GPa, which our DFT code's stiffnesses turn into 0.8 to 1.2% more volume. With harder datasets, at 750 eV and Γ alone, one of them had −0.6 GPa.", "lab_check": "Measured amorphous oxides with Sn, Si or Mg were compared with the nearest of our films, or with a mean of two. Films with W, Al, Hf or any other added cation weren't checked, nor were any masses, edges or permittivities. Four densities, of In–Si and In–Sn oxides, were 7.2% off in r²SCAN (root mean square), and their changes by 60% of the measured ones, which misses our bars of 5 and 50%. In–Si's three were 5 to 9% too high and In–Sn's 4% too low, but they were measured in different ways. With no bar set, ours were 16 and 21% denser than an ALD Sn–Zn oxide and SnO₂ from solution. The peaks of nine In–O, Sn–O and Zn–O bond lengths were 0.8% off (root mean square), within our bar of 2%. Against six measured gaps of oxides with Sn or Mg, HSE06's were 17 to 45% too narrow (31% on average), which misses our bar of 15%, r²SCAN's 63% and TASK's 36%, while DD-RSH-CAM's were on average 18% too wide. HISS's and DD-PBE0's were 12 and 15% off, either way (root mean squares). No method gave the changes from film to film better than guessing none, though the papers' ways of reading a gap differ by about as much as their films do. A measured gap is an extrapolated onset, which leaves out the tail states that set these.", "cell": 6, "structure_in_r²SCAN": {"cube's_side_Å": 13.1715, "positions_Å": ["In 9.283 4.261 9.941", "In 6.329 4.951 11.362", "In 9.097 8.854 7.938", "In 2.852 2.681 2.643", "In 4.923 13.020 7.643", "In 6.739 4.318 3.600", "In 1.193 2.966 7.382", "In 3.953 11.517 2.539", "In 9.360 6.608 13.110", "In 4.953 13.030 12.683", "In 0.517 6.256 0.979", "In 9.556 0.578 4.088", "In 12.120 10.717 5.849", "In 11.011 7.035 10.242", "In 1.808 10.571 0.256", "In 1.137 11.119 8.180", "In 6.005 9.903 7.737", "In 12.410 2.244 10.019", "In 7.457 12.141 9.555", "In 9.750 0.579 11.216", "In 3.723 4.483 8.838", "In 6.640 5.967 7.898", "In 11.383 4.005 12.500", "In 9.525 9.940 11.571", "In 11.093 11.687 8.839", "In 11.834 0.968 6.664", "In 6.787 2.172 9.767", "In 1.151 5.466 10.603", "In 8.574 1.424 7.114", "In 4.072 10.571 10.528", "In 11.676 11.653 2.936", "In 11.747 4.796 7.239", "In 11.346 7.793 3.272", "In 0.431 5.152 4.229", "In 10.414 4.860 2.439", "In 6.204 7.052 1.118", "In 12.580 11.613 11.507", "In 1.603 0.678 0.477", "In 11.795 9.388 0.578", "In 1.065 8.776 10.594", "In 8.618 12.661 1.262", "In 6.664 7.844 10.377", "In 0.919 9.630 3.277", "In 8.197 2.763 0.182", "In 3.516 7.937 8.513", "In 1.411 0.158 4.575", "In 8.577 9.489 3.207", "In 3.544 7.393 12.192", "In 9.063 11.497 6.306", "In 6.632 11.697 4.489", "W 3.684 6.056 2.844", "W 6.558 10.038 0.102", "W 3.719 3.158 12.452", "W 4.450 2.858 5.550", "W 3.595 10.538 5.590", "W 12.623 2.093 2.586", "W 6.110 1.378 2.353", "W 0.563 7.869 6.248", "W 2.500 0.693 10.153", "W 9.116 6.204 5.411", "O 5.061 8.978 9.561", "O 3.958 6.823 1.158", "O 12.787 1.656 0.846", "O 4.482 1.814 1.506", "O 7.715 3.398 11.392", "O 10.422 13.113 2.298", "O 12.994 3.901 11.182", "O 11.720 0.188 10.432", "O 8.652 5.044 3.777", "O 7.123 8.075 8.190", "O 3.315 12.451 0.742", "O 12.427 6.875 6.873", "O 9.287 1.018 13.162", "O 12.485 0.787 3.801", "O 1.070 7.064 4.708", "O 5.666 10.901 1.377", "O 5.700 2.445 3.870", "O 10.130 6.827 1.779", "O 8.371 2.968 8.525", "O 13.088 10.761 1.681", "O 8.049 11.496 2.920", "O 5.723 11.143 11.954", "O 1.672 4.595 8.735", "O 7.586 9.151 11.632", "O 12.690 10.556 9.700", "O 13.011 7.121 10.285", "O 10.201 5.550 11.499", "O 9.844 8.660 9.820", "O 5.441 11.560 9.105", "O 7.907 10.072 5.199", "O 3.086 4.061 11.045", "O 12.137 2.691 7.976", "O 10.946 11.069 12.652", "O 5.564 3.836 9.536", "O 12.534 8.917 4.703", "O 9.380 7.654 4.242", "O 7.379 6.129 12.888", "O 7.630 5.856 9.764", "O 7.925 10.729 8.024", "O 9.651 4.162 0.585", "O 2.392 9.810 9.259", "O 7.402 8.751 1.534", "O 3.140 1.953 4.590", "O 1.452 12.517 9.710", "O 12.273 4.795 1.037", "O 10.540 8.239 12.437", "O 5.449 8.577 12.969", "O 9.627 7.226 6.818", "O 1.923 7.423 7.279", "O 10.525 10.262 7.256", "O 10.153 1.784 5.677", "O 10.489 2.657 10.945", "O 11.696 5.801 3.841", "O 2.936 9.451 11.980", "O 2.584 9.964 2.076", "O 4.944 4.328 12.981", "O 6.877 3.155 1.722", "O 7.921 1.071 2.807", "O 7.426 6.006 5.986", "O 1.842 5.739 2.535", "O 5.209 1.512 6.376", "O 3.696 7.253 4.041", "O 11.045 2.856 2.858", "O 7.637 0.580 10.848", "O 10.607 9.717 2.515", "O 3.040 12.060 4.401", "O 13.008 8.030 1.869", "O 5.474 13.032 3.228", "O 10.637 11.918 4.883", "O 12.618 12.225 7.345", "O 5.697 5.865 2.737", "O 3.640 12.594 11.045", "O 0.285 9.565 7.034", "O 7.991 13.155 5.514", "O 2.448 3.171 0.606", "O 9.445 11.700 10.292", "O 2.893 11.673 6.955", "O 0.212 4.283 6.070", "O 0.231 9.605 12.314", "O 9.996 13.125 7.715", "O 5.681 4.192 5.572", "O 2.197 9.519 5.122", "O 3.323 3.421 6.900", "O 10.760 5.353 8.925", "O 2.275 1.554 11.809", "O 1.699 6.341 12.526", "O 6.882 0.618 8.243", "O 4.858 1.854 11.828", "O 8.198 10.946 0.068", "O 6.566 0.474 0.700", "O 4.819 10.330 4.187", "O 10.113 4.817 5.960", "O 0.231 11.497 4.308", "O 5.143 6.587 11.104", "O 0.681 3.323 3.172", "O 1.553 0.987 2.529", "O 2.547 7.162 10.223", "O 1.268 1.900 9.363", "O 5.443 11.545 6.282", "O 0.976 12.289 12.552", "O 4.253 9.220 6.800", "O 0.723 1.272 6.189", "O 4.621 6.178 8.040", "O 3.762 1.100 8.922", "O 3.737 4.342 3.646"], "greatest_shear_stress_from_being_held_cubic_GPa": 1.5}, "network_in_r²SCAN": {"percent_of_atoms_by_their_number_of_bonds": {"In": {"4": 6, "5": 40, "6": 54}, "W": {"5": 60, "6": 40}, "O": {"1": 1, "2": 16, "3": 52, "4": 30}}, "bonds'_quartiles_Å": {"In–O": [2.104, 2.156, 2.222], "W–O": [1.803, 1.874, 1.923]}, "percent_of_linked_polyhedra_that_share": {"a corner": 67, "an edge": 33, "a face": 0}, "radius_of_a_cell's_widest_void_to_the_nuclei_Å": 2.7, "Bragg_strength": 0.18, "percent_of_crystal-like_atoms": 3, "mean_Bader_charges_e": {"In": 1.96, "W": 3.07, "O": -1.23}}, "edge_states_in_HSE06": {"highest_filled": {"atoms_that_it_is_spread_over": 9, "percent_on": {"In": 5, "W": 0, "O": 94}}, "lowest_empty": {"atoms_that_it_is_spread_over": 124, "percent_on": {"In": 43, "W": 2, "O": 55}}}, "warnings_on_these_values": ["permittivities: soft_polar_mode", "DD-PBE0's ε∞: coarse_field_mesh"], "values": {"gap, in eV": {"r²SCAN": 1.83, "TASK": 2.81, "HSE06": 2.83, "HISS": 3.72, "DD-PBE0": 3.62, "DD-RSH-CAM": 4.3}, "valence edge against a reference at the O atoms, in eV": {"r²SCAN": -10.28, "TASK": -10.83, "HSE06": -11.01, "HISS": -12.01, "DD-PBE0": -11.47, "DD-RSH-CAM": -12.15}, "conduction edge against a reference at the O atoms, in eV": {"r²SCAN": -8.45, "TASK": -8.01, "HSE06": -8.17, "HISS": -8.29, "DD-PBE0": -7.86, "DD-RSH-CAM": -7.85}, "electron's effective mass, in m₀": {"r²SCAN": 0.341, "TASK": 0.415, "HSE06": 0.353}, "optical permittivity ε∞": {"r²SCAN": 4.27, "DD-PBE0": 3.89}, "ions' part of the static permittivity": {"r²SCAN": 11.4}, "density, in g/cm³": {"r²SCAN": 6.73}, "mean In–O bond, in Å": {"r²SCAN": 2.174}, "mean W–O bond, in Å": {"r²SCAN": 1.913}, "mean number of bonds of In": {"r²SCAN": 5.48}, "mean number of bonds of W": {"r²SCAN": 5.4}, "mean number of bonds of O": {"r²SCAN": 3.12}}, "ageing_in_r²SCAN": {"trials": 1028, "distinct_lower_forms_found,_summed_over_their_rounds": 11, "lower_forms_taken": 3, "each_cell's_fall_in_energy_eV": [0.64], "like_trials_afterwards_at_random_sites": 24, "falls_of_over_0.04_eV_in_those": []}, "note_on_the_runs": "A run of the ageing, or of its test, holds up to about 50 relaxations, of which only the longest gives the steps and atoms below. A figure in a warning there is one run's.", "run_times": ["anneals by molecular dynamics, and relaxations with a learned potential, and not DFT, 3 runs (165 atoms): 51 to 385 s each on one shared H100.", "r²SCAN relaxation of the atoms and the volume, in our DFT code, 4 runs (165 atoms): 29 to 66 s each on 16 vCPUs (AMD EPYC, Intel Xeon).", "rough r²SCAN relaxations that age the cell, in our DFT code, 344 runs (164 to 166 atoms): 152 to 5,122 s each on 8 vCPUs (AMD EPYC, Intel Xeon).", "r²SCAN relaxations of the ageing's lower forms, in our DFT code, 3 runs (165 atoms): 126 to 269 s each on 16 vCPUs (AMD EPYC, Intel Xeon).", "permittivities by perturbation theory, in r²SCAN and then DD-PBE0, in our DFT code (165 atoms): 104 s on one H100.", "single points in r²SCAN, TASK, HSE06, HISS, DD-PBE0, DD-RSH-CAM, with the search for lower states, in our DFT code (165 atoms): 226 s on one H100.", "effective masses by perturbation theory, in r²SCAN, TASK and HSE06, in our DFT code (165 atoms): 28 s on one H100.", "r²SCAN relaxations that test the cell's ageing, in our DFT code (164 atoms): 3,521 s on 16 vCPUs (Intel Xeon)."]}